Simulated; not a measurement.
{"formula": "IrAsS", "space_group": "Pca2_1", "property": "spontaneous polarisation and its reversal", "method": {"name": "r²SCAN, with a search for a non-polar structure from which the Berry phase could be followed, at 0 K", "program": "The DFT code, with our own scripts for that search", "known_error": "In our tests on eight crystals a second program repeated the reference's energy within about 4 meV per atom, but those references all had sound paths to their crystals, and lay less than 200 meV per atom above them."}, "notes": ["The reference was relaxed with its symmetry held, and is given with its own axes, origin and order of sites.", "The search went on to far references, which take a large shear, or a shift of over 1.2 Å for some atom or 0.56 Å as a root mean square.", "Of six far references that were found, DFT was given only the two that a learned potential, PET-OMat, chose after relaxing each itself. No value here is the potential's.", "The values leave out spin–orbit coupling.", "The remaining notes are on the crystal's structure and ground state.", "The gap in r²SCAN is typically 20 to 30% too narrow, by our tests."], "caution": "Some of these results are doubtful; see the notes after them.", "structure": {"cell": {"a": 5.811, "b": 5.815, "c": 5.807}, "sites": [["Ir", "4a", 0.0015, 0.2459, 0], ["As", "4a", 0.1167, 0.6336, 0.1162], ["S", "4a", 0.1129, 0.1355, 0.3871]], "relaxed_in": "r²SCAN", "starting_structure": "a calculated one from the Open Quantum Materials Database"}, "values": {"spontaneous_polarisation_μC_per_cm2": null, "switching_barrier_upper_bound_meV_per_atom": null, "polar_well_depth_upper_bound_meV_per_atom": null, "ideal_switching_field_upper_bound_MV_per_cm": null, "reference_energy_above_the_crystal_meV_per_atom": 572, "reference_structure": {"space_group": "Pbcm", "cell": {"a": 5.896, "b": 5.92, "c": 7.026}, "sites": [["Ir", "4d", 0.2464, 0.0832, 0.25], ["As", "4d", 0.3855, 0.4472, 0.25], ["S", "4d", 0.1183, 0.7154, 0.25]]}}, "ground_state": {"method": "r²SCAN", "program": "dft", "energy_above_hull_meV_per_atom": 0, "magnetic_order": "none"}, "notes_on_the_results": {"notes": ["No polarisation or barrier is given. The reference is a non-polar structure halfway to the reversed crystal, but it has no gap, or one under 0.15 eV, in r²SCAN (whose gaps are usually too narrow). Each atom is taken straight to a nearby place of its kind in the reversed copy, so routes on which a group turns far, and most on which layers slide, aren't tried.", "The reference lies so high that it says little of how firmly the crystal is polar, and no depth is given for the polar well.", "A far one, in space group Pbcm, lies 666 meV per atom above the crystal. It gives no polarisation, since it has no gap, or one under 0.15 eV, in r²SCAN (whose gaps are usually too narrow).", "A far one, in space group Pbcm, lies 750 meV per atom above the crystal. It gives no polarisation, since it has no gap, or one under 0.15 eV, in r²SCAN (whose gaps are usually too narrow)."]}, "run_times": {"this_property": ["r²SCAN relaxation, 3 runs (12 atoms, 54 k-points): from 32 s (11 steps) to 46 s (13 steps) on 4 vCPUs (AMD EPYC), summing to 1.8 min.", "r²SCAN relaxation, 6 runs (12 atoms): from 16 s (96 k-points, 8 steps) to 33 s (420 k-points, 6 steps) on 16 vCPUs (AMD EPYC), summing to 2.2 min.", "r²SCAN single point with band energies, 2 runs (12 atoms, 96 k-points): 15 s (bands at 128 k-points) and 22 s (bands at 539 k-points) on 16 vCPUs (AMD EPYC).", "r²SCAN single point with band energies, 3 runs (12 atoms, 96 k-points): from 14 s (bands at 10 k-points) to 26 s (bands at 44 k-points) on 4 vCPUs (AMD EPYC), summing to 60 s.", "The learned potential PET-OMat, screening of polarisation-switching paths (12 atoms, 6 paths): 26 s on 4 vCPUs (AMD EPYC).", "r²SCAN single point (12 atoms, 432 k-points): 31 s on 4 vCPUs (AMD EPYC).", "Together these used 60 vCPU-minutes."]}}